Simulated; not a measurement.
{"formula": "YScCu4", "space_group": "F-43m", "property": "optical response and colour of a metal", "method": {"name": "r²SCAN", "program": "dft", "known_error": "In our tests on 21 metals, its reflectance near 633 nm missed the measured one by 4 percentage points in the median, but by 19 to 28 in copper, TiN and AuAl₂, and in an earlier test by 38 in VN."}, "notes": ["The spectrum is that of independent particles, without local fields or spin–orbit coupling. The free electrons' damping isn't calculated, but taken as 0.1 eV. The transitions between bands are smeared by 0.1 eV, and their lifetimes, which would smooth peaks and dips, are left out.", "A reflectance is a flat surface's at normal incidence, and the colour is that of its mirror reflection in daylight. They and ε are means over polarisations. The film is free-standing and has that mean ε, and the sunlight is AM1.5G. The sphere is far smaller than the wavelength, and a value for a range is a mean over photon energy. The dip is the lowest clear local minimum from 390 to 750 nm, and its place is only rough.", "r²SCAN puts the filled d bands of Cu too high, so any transitions from them begin too low, in a true metal by some tenths of an eV.", "The lowest plasmon is taken as the first energy at which ε₁ rises through zero with an ε₂ under 2, or under 5 if that zero is sharp. The strongest peak of energy loss can lie far higher. Over 8 eV ε₁ often grazes zero, so the plasmon can be many eV wide, and another zero could have counted. Its energy hasn't been tested against measurement."], "structure": {"cell": {"a": 7.239}, "sites": [["Y", "4a", 0, 0, 0], ["Sc", "4c", 0.25, 0.25, 0.25], ["Cu", "16e", 0.6241, 0.6241, 0.6241]], "relaxed_in": "r²SCAN", "starting_structure": "a calculated one from the Alexandria database"}, "values": {"unscreened_plasma_energy_of_free_electrons_eV": 5.02, "lowest_plasmon_eV": 12.59, "interband_onset_eV": null, "reflectance_percent": {"450 nm": 53, "550 nm": 51, "633 nm": 51, "650 nm": 52}, "permittivity_at_633_nm": {"ε1": -2.5, "ε2": 13}, "dip_in_reflectance": {"wavelength_nm": 480, "reflectance_percent": 47}, "interband_ε2": {"0.5 eV": 63, "0.75 eV": 35, "1 eV": 30, "1.25 eV": 22, "1.5 eV": 17, "2 eV": 13, "3 eV": 8.4, "5 eV": 8.8}, "plasmonic_quality_−ε1/ε2_at_633_nm": 0.2, "colour_CIELAB": {"L*": 77, "a*": 2, "b*": 0, "C*": 2}, "sunlight_absorbed_by_an_opaque_piece_percent": 37, "daylight_through_a_10_nm_film_percent": 33, "absorption_of_a_small_sphere_in_water_um2_per_um3": {"400 to 700 nm": 23, "700 to 1350 nm": 6.1}, "mean_interband_ε2_from_800_to_2500_nm": 31}, "ground_state": {"method": "r²SCAN", "program": "dft", "energy_above_hull_meV_per_atom": 77, "magnetic_order": "none"}, "notes_on_the_results": {"notes": ["The mean ε₁ first rises through zero at 3.28 eV, but with an ε₂ of 7.2 that is too damped to count as a plasmon. The lowest zero that is sharp, or has little loss, is the plasmon at 12.59 eV.", "Up to 8 eV, the mean ε₂ of the transitions between bands has local peaks of 10 at 3.6 eV and 5.5 at 6.7 eV. It is already over 1 at 0.3 eV, the lowest energy that is looked at, so no onset is given. A clear window, in which it stays under 1 just above the plasmon, is looked for only where the plasmon lies under 5 eV.", "Between 0.5 and 5 eV, a small sphere of it in water absorbs with its most prominent peak at 3.16 eV, where its cross-section for each volume is 43 μm² per μm³ and ε is −1.6 + 7.3i. By 5 eV that cross-section has risen further, to 60. The sphere's plasmon needs ε₁ near −3.5 and a small ε₂."]}, "run_times": {"this_property": ["r²SCAN single point with independent-particle optics (6 atoms, 9×9×9 k-mesh, 91 bands, k·p interpolation between the k-points): 43 s on 4 vCPUs (Intel Xeon)."]}}